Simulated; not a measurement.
{"formula": "Ni13Pt3", "space_group": "Amm2", "property": "orbital make-up of the electronic states", "method": {"name": "r²SCAN, with Löwdin's projections of the states", "program": "our DFT code", "known_error": "In our tests on 61 crystals, our DFT code and VASP agreed within 0.05 eV on a centre and 1 point on a share nine times in ten, but another choice of orbitals often changes a share by 10 to 60% of itself, and typically moves a centre by 0.1 eV, or by 0.3 for an early metal's d and 0.7 for a metal's p."}, "notes": ["Our DFT code projects the states on free atoms' orbitals, made orthogonal by Löwdin's method, and our own script averages over energy, so counts and shares are approximate.", "A shell's centre is the mean energy of the middle 80% of its filled states, over all its element's atoms, and its marks are the means around their 10% and 90% points. Its count includes its share of the bonds, so a formally empty shell has one too.", "Energies are from the Fermi level, and states are counted down to −12 eV. A shell may have gaps between its marks, so its centre is a mean and needn't be a level. Weight in a distant band can pull a mark far out, and the centre too.", "Densities of states are of both spins, and are converged to about 5%, except beside narrow peaks and in dips. Those at the Fermi level are averaged over about 0.1 eV, so beside a steep edge they take in its tail.", "The rest of the states lies in shells that aren't named, such as most elements' outer s, or in no orbital, as between the atoms. Most metals' empty p shells aren't projected on, so their neighbours' counts and shares take in part of that weight.", "These states are calculated without spin–orbit coupling, which would split Pt 5d.", "The remaining notes are on the crystal's structure and ground state.", "r²SCAN can give a metal moments that are too large, or that the real one lacks, and can choose the wrong order."], "structure": {"cell": {"a": 7.168, "b": 7.147, "c": 7.233}, "sites": [["Ni", "2a", 0, 0, 0], ["Ni", "2a", 0, 0, 0.4829], ["Ni", "2b", 0.5, 0, 0.4876], ["Ni", "4c", 0.2464, 0, 0.2478], ["Ni", "4d", 0, 0.2404, 0.2417], ["Ni", "4e", 0.5, 0.2472, 0.2486], ["Ni", "8f", 0.2437, 0.2488, 0.4915], ["Pt", "2b", 0.5, 0, 0.0054], ["Pt", "4c", 0.243, 0, 0.7376]], "relaxed_in": "r²SCAN", "starting_structure": "a calculated one from the Alexandria database"}, "values": {"filled_shells": {"Ni 3d": {"electrons_per_atom": 8.8, "centre_eV": -2.28, "lower_mark_eV": -4.4, "upper_mark_eV": -0.8}, "Pt 5d": {"electrons_per_atom": 9.0, "centre_eV": -4.11, "lower_mark_eV": -6.1, "upper_mark_eV": -1.1}}, "states_at_the_fermi_level_per_eV_per_atom": 1.24, "mean_states_per_eV_per_atom_in_ranges_from_the_fermi_level": {"−1.5 to 0 eV": 1.66, "−0.3 to 0 eV": 1.05, "0 to 0.3 eV": 1.31, "0 to 1.5 eV": 0.67}, "shares_at_the_fermi_level_percent": {"Ni 3d": 85, "Pt 5d": 8, "the rest": 7}, "states_at_the_fermi_level_per_eV_per_atom_of_its_element": {"Ni 3d": 1.31, "Pt 5d": 0.53}}, "ground_state": {"method": "r²SCAN", "program": "our DFT code", "energy_above_hull_meV_per_atom": 23, "magnetic_order": "ferromagnetic"}, "notes_on_the_results": {"notes": ["Within 1.5 eV of the Fermi level the density of states, per eV and atom and averaged over about 0.1 eV, is highest (2.72) at −1.30 eV. Within 1.5 eV of the Fermi level it is lowest (0.27) at the upper end of that range."]}, "run_times": {"this_property": ["Our DFT code, r²SCAN single point with density of states (16 atoms, 245 k-points, 1,521-point k-mesh for the density of states, spin-polarised): 4.5 min on 16 vCPUs (AMD EPYC)."]}}